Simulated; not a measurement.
{"formula": "Ge2SbS3", "space_group": "P2_1/m", "property": "plasma frequency and Fermi velocity", "method": {"name": "r²SCAN+rVV10", "program": "The DFT code and BoltzTraP2 26.3.1", "known_error": "In our tests on 28 metals, its plasma frequencies missed the measured ones by 13% in the median and were mostly too high, most of all in the magnets Fe and FeSn, at 1.7 and 2.6 times the measured."}, "notes": ["BoltzTraP2 interpolated the bands from 518 irreducible k-points. The sums over the Fermi surface are at 300 K, without spin–orbit coupling. The plasma frequency is Drude's, unscreened. All electrons are taken to have one mean free path λ, which isn't calculated. Correlations that make electrons heavier are left out."], "values": {"plasma_frequency_eV": 1.9, "rms_fermi_velocity_1e5_m_per_s": 3.86, "resistivity_times_mean_free_path_1e-16_ohm_m2": 57.0, "lowest_plasma_frequency_eV": 0.72, "highest_plasma_frequency_eV": 2.69, "resistivity_times_mean_free_path_along_best_axis_1e-16_ohm_m2": 28.2, "resistivity_times_mean_free_path_along_worst_axis_1e-16_ohm_m2": 319}, "structure": {"cell": {"a": 7.527, "b": 3.557, "c": 10.541, "beta": 89.38}, "sites": [["Ge", "2e", 0.0119, 0.25, 0.3651], ["Ge", "2e", 0.3509, 0.25, 0.0454], ["Sb", "2e", 0.2534, 0.25, 0.7843], ["S", "2e", 0.522, 0.25, 0.2599], ["S", "2e", 0.8292, 0.25, 0.8974], ["S", "2e", 0.8137, 0.25, 0.5449]], "relaxed_in": "r²SCAN+rVV10", "starting_structure": "a calculated one from the Alexandria database"}, "ground_state": {"method": "r²SCAN+rVV10", "program": "dft", "energy_above_hull_meV_per_atom": 120, "magnetic_order": "none"}, "notes_on_the_results": {"notes": ["The plasma frequency is 2.69 eV along b, 1.75 at 43° from c and 0.72 at 43° from the normal to the bc plane, with a root mean square of 1.90.", "The resistivity times λ is 28.2 × 10⁻¹⁶ Ω m² along b, 71.2 at 44° from c and 319 at 44° from the normal to the bc plane, with a harmonic mean of 57.0."]}, "run_times": {"this_property": ["r²SCAN+rVV10 single point with band energies, 5 runs (12 atoms, 162 k-points): from 13 s (bands at 78 k-points) to 22 s (bands at 320 k-points) on 16 vCPUs (AMD EPYC), summing to 89 s.", "BoltzTraP2, band interpolation and Boltzmann transport, 3 runs (12 atoms, 3 bands): from 2 s (78 irreducible k-points) to 2 s (518 irreducible k-points) on 4 vCPUs (Intel Xeon), summing to 6 s.", "Together these used 24 vCPU-minutes."]}}